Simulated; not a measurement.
{"formula": "C16H8F4I2N2S", "space_group": "C2/c", "property": "Bader charges", "method": {"name": "r²SCAN+rVV10, with Bader's analysis of the density", "program": "our DFT code", "known_error": "In our tests on over 100 crystals, our DFT code's and VASP's mean charges of an element differed by 0.01 e in the median, and by about 0.3 e at most, in perchlorates, where our DFT code's match a calculation with all the electrons."}, "notes": ["Sites are numbered by element in the order of the structure's list, and are given only where an element's atoms differ by 0.05 e or more.", "A Bader charge is not an oxidation state: in a salt it's usually smaller, and in an alloy it also counts how the atoms share the space.", "Our own script averages the atoms' charges, and gives any maximum of the density on a bond between two like atoms of a non-metal or metalloid to those atoms.", "The values leave out spin–orbit coupling.", "The remaining notes are on the crystal's structure and ground state.", "In a crystal of molecules, the gap in r²SCAN+rVV10 was typically 35 to 45% narrower than by G₀W₀ in our tests."], "values": {"mean_charges_e": {"C": 0.24, "H": 0.09, "N": -1.31, "S": 0.2, "I": 0.3, "F": -0.69}, "charges_of_unlike_sites_e": {"C1": 0.58, "C2": 0.6, "C3": -0.15, "C4": -0.19, "C5": -0.01, "C6": -0.01, "C7": 0.55, "C8": 0.56}, "mean_basin_volumes_Å3": {"C": 9.9, "H": 6.3, "N": 15.3, "S": 26.1, "I": 42.0, "F": 15.2}}, "structure": {"cell": {"a": 13.493, "b": 5.783, "c": 21.938, "beta": 98.92}, "sites": [["C", "8f", 0.0155, 0.0958, 0.4451], ["C", "8f", 0.0467, 0.204, 0.019], ["C", "8f", 0.0642, 0.1096, 0.9635], ["C", "8f", 0.0782, 0.2499, 0.7157], ["C", "8f", 0.1115, 0.0353, 0.7398], ["C", "8f", 0.1139, 0.3311, 0.6633], ["C", "8f", 0.1773, 0.0885, 0.2097], ["C", "8f", 0.1806, 0.1948, 0.6372], ["H", "8f", 0.0881, 0.0341, 0.2812], ["H", "8f", 0.0891, 0.495, 0.6427], ["H", "8f", 0.2044, 0.2565, 0.2271], ["H", "8f", 0.2094, 0.2532, 0.5962], ["N", "8f", 0.2117, 0.0123, 0.1594], ["S", "4e", 0, 0.5644, 0.25], ["I", "8f", 0.1603, 0.2688, 0.9094], ["F", "8f", 0.027, 0.1933, 0.3911], ["F", "8f", 0.0891, 0.4054, 0.0388]], "relaxed_in": "r²SCAN+rVV10", "starting_structure": "a measured one from the Crystallography Open Database"}, "ground_state": {"method": "r²SCAN+rVV10", "program": "our DFT code", "energy_above_hull_meV_per_atom": 368, "magnetic_order": "none"}, "notes_on_the_results": {"notes": ["The basins leave out 3% of the cell, where the density is under 0.001 electrons per bohr³."]}, "run_times": {"this_property": ["Our DFT code, r²SCAN+rVV10 single point with Bader charges (66 atoms, 54 k-points): 77 s on 16 vCPUs (Intel Xeon)."]}}